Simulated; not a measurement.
{"formula": "Cs2IBr7", "space_group": "I4/mmm", "property": "effective masses", "method": {"name": "r²SCAN+rVV10 without spin–orbit coupling or phonons, as the bare bands' conductivity masses, averaged over each edge's carriers at 300 K", "program": "The DFT code and BoltzTraP2 26.3.1", "known_error": "In our tests against HSE06 with spin–orbit coupling, r²SCAN's mean masses were 8% off for the electrons of 12 semiconductors and 13% off for the holes of nine, which were mostly too light."}, "notes": ["A carrier's mass is the harmonic mean over directions.", "The distance to the next band is the least at one k-point, among the states within 0.1 eV of the edge.", "Spin–orbit coupling on its heavy atoms can change the masses markedly.", "Values are capped at 50 mₑ. A heavier mass is only rough, and the interpolation's noise can make it far too light.", "Coordinates of k are in the reciprocal axes of the conventional cell.", "The remaining notes are on the crystal's structure and ground state.", "The gap of a halide in r²SCAN+rVV10 is typically 25 to 35% too narrow, by our tests.", "With spin–orbit coupling a gap in r²SCAN+rVV10 is usually too narrow, so it needn't be nearer the real one than the gap without."], "structure": {"cell": {"a": 8.298, "c": 11.741}, "sites": [["Cs", "4d", 0, 0.5, 0.25], ["I", "2a", 0, 0, 0], ["Br", "2b", 0, 0, 0.5], ["Br", "4e", 0, 0, 0.2826], ["Br", "8h", 0.2295, 0.2295, 0]], "relaxed_in": "r²SCAN+rVV10", "starting_structure": "a calculated one from the Alexandria database"}, "values": {"electron_mass_mₑ": 0.54, "electron_masses_by_direction_mₑ": {"in the ab plane": 0.36, "along c": "over 50"}, "electron_density_of_states_mass_mₑ": 3.1, "effective_density_of_conduction_states_at_300_K_per_cm3": 1.4e+20, "conduction_bottom_at": "near k = (0.5, 0, 0.37)", "distance_to_the_next_conduction_band_eV": 0.14, "hole_mass_mₑ": 0.45, "hole_masses_by_direction_mₑ": {"in the ab plane": 0.56, "along c": 0.33}, "hole_density_of_states_mass_mₑ": 3.5, "effective_density_of_valence_states_at_300_K_per_cm3": 1.7e+20, "valence_top_at": "near k = (0.5, 0, 0.37)", "distance_to_the_next_valence_band_eV": 0.01}, "ground_state": {"method": "r²SCAN+rVV10", "program": "dft", "energy_above_hull_meV_per_atom": 50, "magnetic_order": "none"}, "notes_on_the_results": {"notes": ["Electrons, whose edge lies at a point near k = (0.5, 0, 0.37): 0.36 mₑ in the ab plane and over 59 along c, with a harmonic mean of 0.54. Their density-of-states mass, with all bands and valleys, is 3.12 mₑ. At the edge's own wavevector, the next band lies 0.17 eV higher. Among the states within 0.1 eV of the edge, that vertical distance falls to about 0.14 eV."]}, "run_times": {"this_property": ["r²SCAN+rVV10 single point with band energies, 2 runs (10 atoms, 3×3×3 k-mesh): 10 s (bands at 2 k-points) and 14 s (bands at 18 k-points) on 4 vCPUs (Intel Xeon).", "r²SCAN+rVV10 single point with band energies, 5 runs (10 atoms, 3×3×3 k-mesh): from 11 s (bands at 108 k-points) to 31 s (bands at 320 k-points) on 16 vCPUs, summing to 83 s.", "BoltzTraP2, band interpolation and Boltzmann transport (10 atoms, 6 bands, 621 irreducible k-points): 9 s on 4 vCPUs (Intel Xeon).", "Together these used 24 vCPU-minutes."]}}